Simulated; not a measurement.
{"material": "amorphous Sn₇₁Ga₁₅In₁₄ oxide", "nominal_atomic_percent": {"Ga": 5.25, "In": 4.9, "O": 64.97, "Sn": 24.87}, "how_its_cells_were_made": "The learned potential PET-MAD-S 1.6 cooled 6 melts of about 100 atoms (starting temperature 3100 to 3900 K) at 69 to 240 K/ps, with its pressure corrected to DFT's, to 45% of their starting temperature, and then to 300 K in a few ps. VASP, in r²SCAN+rVV10 without spin, then relaxed each glass's atoms and volume at 0 K. Springs kept the hot anions from pairing. So fast a quench leaves more disorder than a real glass has, and the composition may really crystallise or unmix.", "cell": "Number 4 of 6. One cell's values scatter about the glass's.", "atoms_in_the_cell": {"Ga": 6, "In": 4, "O": 65, "Sn": 25}, "structure": {"method": "A learned potential's quench, last relaxed in r²SCAN+rVV10 by our DFT code.", "cubic_cell_side_angstrom": 10.706, "positions_angstrom": {"Ga": [[7.52, 10.27, 0.24], [10.25, 3.06, 6.8], [2.77, 9.15, 1.64], [9.05, 7.49, 1.08], [2.1, 8.82, 8.65], [8.7, 6.14, 6.38]], "In": [[3.63, 0.76, 9.8], [9.36, 4.54, 1.61], [10.32, 1.39, 1.07], [7.83, 8.56, 8.57]], "O": [[8.16, 8.51, 10.59], [4.65, 5.39, 8.32], [2.93, 4.65, 6.49], [1.05, 8.42, 1.39], [3.26, 2.03, 0.7], [2.59, 4.86, 0.35], [0.97, 2.66, 2.18], [8.67, 2.58, 1.55], [4.32, 8.09, 8.38], [10.63, 3.63, 0.05], [9.12, 4.62, 7.34], [10.03, 0.69, 3.09], [9.35, 0.14, 10.43], [2.95, 9.41, 10.25], [9.67, 4.12, 3.6], [6.5, 0.16, 4.62], [0.36, 5.8, 2.18], [2.07, 7.89, 6.89], [8.02, 6.15, 1.93], [1.78, 7.01, 9.26], [6.12, 9.48, 9.69], [6.2, 3.43, 8.4], [6.45, 8.76, 6.89], [6.91, 6.13, 5.74], [8.42, 10.69, 7.79], [3.53, 3.85, 2.97], [7.05, 6.51, 8.49], [1.88, 1.74, 4.49], [5.54, 6.42, 0.22], [3.95, 9.88, 5.69], [0.35, 9.47, 8.19], [0.77, 1.56, 7.24], [10.11, 6.36, 10.53], [5.3, 5.78, 3.21], [6.5, 2.96, 3.32], [5.32, 0.85, 8.38], [9.28, 2.4, 8.47], [2.91, 10.5, 7.98], [2.31, 6.16, 4.21], [3.23, 2.7, 8.87], [9.45, 1.88, 5.51], [6.62, 8.38, 3.48], [0.56, 3.86, 5.44], [6.99, 1.79, 6.4], [5.59, 3.84, 0.62], [3.33, 7.15, 1.09], [3.63, 8.81, 3.32], [0.69, 7.95, 4.29], [6.87, 0.21, 1.87], [1.35, 9.91, 5.41], [5.27, 3.94, 5.59], [9.17, 7.69, 7.29], [9.08, 6.49, 4.57], [6.96, 1.38, 10.36], [4.64, 9.62, 1.24], [1.81, 10.65, 2.29], [0.24, 6.32, 6.27], [8.08, 4.5, 10.32], [1.07, 1.27, 10.07], [4.31, 6.91, 5.6], [4.04, 1.85, 6.23], [9.22, 8.76, 2.33], [4.47, 1.03, 3.35], [0.91, 4.37, 8.53], [9.41, 9.57, 5.14]], "Sn": [[0.1, 9.52, 3.13], [4.9, 9.88, 7.43], [3.92, 5.08, 4.62], [2.8, 8.22, 4.98], [1.78, 5.9, 7.51], [0.27, 5.68, 4.23], [5.48, 9.89, 3.1], [6.28, 5.02, 9.68], [7.18, 6.58, 3.72], [5.58, 6.84, 7.12], [7.24, 1.73, 8.42], [2.75, 1.8, 2.64], [9.71, 4.66, 9.27], [10.69, 2.44, 4.0], [6.74, 2.26, 1.5], [1.84, 3.19, 10.24], [4.73, 8.21, 10.46], [1.37, 6.59, 0.6], [5.62, 2.04, 4.82], [4.37, 3.51, 7.44], [2.35, 0.73, 6.18], [4.32, 5.2, 1.51], [8.21, 0.3, 5.67], [0.0, 8.53, 6.28], [10.37, 0.6, 8.72]]}}, "density": {"method": "The volume that VASP's r²SCAN+rVV10 gave after the learned potential's quench.", "known_error": "It was 4% from the measured density (root mean square) in 45 oxide glasses and dense films.", "g_per_cm3": 6.61}, "thermal_conductivity": {"method": "Calculated by the harmonic theory of Allen and Feldman, in r²SCAN+rVV10 without spin, by our plane-wave PAW DFT code. That relaxed the cell's atoms again at its volume, to 0.003 eV/Å, and found its force constants by perturbation theory, at 500 eV and Γ. They were interpolated to 4×4×4 wavevectors, with the long-ranged forces of the Born charges. A mode's diffusivity sums its couplings to the others by the heat flux, and we gave that sum's delta function a Gaussian's standard deviation of 1.1 meV, which is four spacings of the lower half of the modes. The modes have Bose–Einstein statistics, and the structure is frozen at every temperature. Anharmonicity, the long free paths of sound waves, any electrons' heat and a film's interfaces are left out.", "known_error": "It usually reads low, and it failed its check on films. For about 55 bulk oxide glasses at room temperature, it gave a median 0.8 of the measured value, and 0.65 to 1.1 for eight in ten. About a quarter of those were measured as diffusivities, which we multiplied by our own heat capacities. For 19 oxide and nitride films the median was 0.8 too, but that range was 0.5 to 1.6, and it predicted the changes between one laboratory's films no better than assuming none. In–Zn and In–Ga–Zn oxides read 0.45 to 0.75, and no oxide of Hf or Zr could be checked. Other temperatures are nearly unchecked, and the cold values can be much lower still, as Si₃N₄'s was at 100 K.", "at_300_k_w_per_m_k": 0.836, "along_x_y_and_z_at_300_k_w_per_m_k": [0.798, 0.821, 0.889], "by_temperature_w_per_m_k": {"100 K": 0.432, "150 K": 0.588, "200 K": 0.701, "250 K": 0.78, "300 K": 0.836, "400 K": 0.905, "500 K": 0.943, "600 K": 0.965}}, "dielectric_response": {"method": "Perturbation theory in r²SCAN+rVV10 by our DFT code, on a shifted 2×2×2 mesh, with the ions' part from the harmonic modes at Γ. One soft mode can dominate that part in a cell.", "known_error": "These weren't themselves checked against measurements. In 356 oxide cells both constants were a median 2% above those of a method in VASP, whose static constant erred by about 25% against measured oxides. That one was 1.6 to 1.8 times too high for five of nine films with much La or Zr, and only 0.4 to 0.6 of the four highest measured constants, those of Nb₂O₅, SrTa₂O₆, LaLuO₃ and a bismuth borate.", "electronic_dielectric_constant": 4.36, "static_dielectric_constant": 15.7, "mean_born_charges_e": {"Ga": 3.14, "In": 3.36, "O": -2.1, "Sn": 4.17}}, "notes_on_the_results": {"remarks": ["1 of the 6 melts showed Bragg peaks at first, and ended amorphous only when cooled again, faster."]}, "run_times": ["r²SCAN+rVV10 relaxation, perturbation theory with a field and Allen–Feldman sums in our DFT code (100 atoms): 597 s on 16 vCPUs (AMD EPYC)."]}